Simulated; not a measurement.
{"material": "amorphous Zr₈₇Hf₁₃ oxide", "family": "amorphous high-κ oxides", "design": {"base": "Zr", "second": "Hf", "second_percent": 13, "third": null, "third_percent": 0, "fourth": null, "fourth_percent": 0, "nitrogen": 0}, "nominal_atomic_percent": {"Hf": 4.33, "O": 66.67, "Zr": 29.0}, "method": "The learned potential PET-MAD-S 1.6 cooled 6 melts of about 100 atoms (starting temperature 3500 to 4100 K) at 76 to 260 K/ps, with its pressure corrected to DFT's, to 45% of their starting temperature, and then to 300 K in a few ps. r²SCAN+rVV10 then relaxed each glass's atoms and volume at 0 K. Springs kept the hot anions from pairing. So fast a quench leaves more disorder than a real glass has, and the composition may really crystallise or unmix. VASP then calculated the cells in r²SCAN+rVV10 at one k-point, without spin. A cell counts as relaxed if no force is over 0.15 eV/Å. A learned potential proposes how the ions follow a strain or a field, and directions in which it slides are pinned. That can leave one cell's modulus a fifth too high. The moduli are Voigt's averages, an upper bound. Neighbours are counted within 1.32 times the cation's usual distance to its three nearest anions, and their means are over the cations. The mean bond length averages each kind of bond's median. The formation energy is from the elements' crystals and molecules, whose runs had their own cutoff and k-meshes, with no correction. The electrons' responses are plain r²SCAN's. The spectrum is of independent electrons on a finer mesh, with the empty bands raised by HSE06's shift. Tauc's line is fitted where α is 30,000 to 200,000 per cm, and no gap is given where it ends well below the cells' lowest transitions. The index is at 633 nm, from ε∞ in a finite field, with that spectrum's dispersion.", "check_against_measurements": {"summary": "Against measurements on dense films and bulk glasses of oxides and oxynitrides, this method's mean error, and its root-mean-square error in a change, were: density 1% low and 5% (45 cases); Young's modulus 18% low and 21% (29 cases); index 1% high and 3% (34 cases); dielectric constant κ 3% low and 37% (76 cases); Tauc gap 13% low and 23% (31 cases, and 1 with no value). Over amorphous materials of all sorts, they were 1% high and 2% for 50 bond lengths, and 1% high and 13% for 53 coordination numbers. No formation energy or thermal conductivity was compared.", "properties": {"density": {"bar": "met", "least_change_taken_as_resolved": "12%"}, "Young's modulus": {"bar": "missed, with an error in a change of 21% (23% among films), against a bar of 11% and 64% for predicting no change", "least_change_taken_as_resolved": "26%"}, "refractive index": {"bar": "missed, with an error in a change of 4.1% among films, against a bar of 3.5% and 19% for predicting no change", "least_change_taken_as_resolved": "7%"}, "dielectric constant κ": {"bar": "missed, with an error in a change of 37% (45% among films), against a bar of 15% and 90% for predicting no change", "least_change_taken_as_resolved": "57%"}, "Tauc gap": {"bar": "missed, with an error in a change of 23%, against a bar of 9% and 39% for predicting no change", "least_change_taken_as_resolved": "26%"}, "mean bond length": {"bar": "missed, with an error in a change of 2.7% among films, against a bar of 2% and 22% for predicting no change", "least_change_taken_as_resolved": "4%"}, "mean coordination number": {"bar": "missed, with an error in a change of 13% (15% among films), against a bar of 10% and 69% for predicting no change", "least_change_taken_as_resolved": "17%"}}}, "known_limit": "In the comparison with measurements, five of nine films with much La or Zr had a calculated κ of 1.6 to 1.8 times the measured one, though two of LaLuO₃ had a third too little. So a rise in κ that comes from adding either may not be real.", "density_g_per_cm3": {"mean": 6.072, "standard_error": 0.058, "cells": 6}, "youngs_modulus_gpa": {"mean": 135.444, "standard_error": 1.467, "cells": 6}, "refractive_index": {"mean": 2.214, "standard_error": 0.011, "cells": 4}, "static_dielectric_constant": {"mean": 26.219, "standard_error": 1.473, "cells": 4}, "tauc_gap_ev": {"mean": 5.002, "standard_error": 0.057, "cells": 4}, "mean_coordination": {"mean": 6.575, "standard_error": 0.071, "cells": 6}, "mean_bond_length_angstrom": {"mean": 2.134, "standard_error": 0.004, "cells": 6}, "formation_energy_ev_per_atom": {"mean": -3.661, "standard_error": 0.007, "cells": 6}, "reuss_lower_bound_on_youngs_modulus_gpa": 114.971, "neighbours": {"Hf": {"O": {"number": 6.5, "median_distance_angstrom": 2.094}}, "O": {"Hf": {"number": 0.422, "median_distance_angstrom": 2.094}, "Zr": {"number": 2.865, "median_distance_angstrom": 2.139}}, "Zr": {"O": {"number": 6.586, "median_distance_angstrom": 2.139}}}, "spectrum": {"note": "Near and below the gap it includes the defect states that so fast a quench leaves.", "photon_energy_ev": [4.0, 4.5, 5.0, 5.5, 6.0, 6.5, 7.0, 7.5, 8.0], "epsilon_2": [0.0, 0.001, 0.055, 0.443, 1.611, 3.425, 4.95, 5.88, 6.083]}, "notes_on_the_results": {"remarks": ["1 of the 6 melts showed Bragg peaks at first, and ended amorphous only when cooled again, faster.", "HSE06's highest filled and lowest empty levels at Γ, which may be a defect's, lie 5.02, 5.02, 4.49, 4.81 eV apart in the cells. It puts the six levels on each side of the gap 1.13 eV further apart, on average, than r²SCAN does.", "Tauc's line is fitted to the cells' mean r²SCAN spectrum of independent electrons, raised by that much, where α is 30,000 to 200,000 cm⁻¹. α first reaches 10,000 cm⁻¹ at 5.15 eV and 100,000 cm⁻¹ at 5.80 eV.", "The cells' own indices are 2.229, 2.181, 2.228, 2.219, and those cells' mean density is 6.145 g/cm³."]}, "run_times": ["melt and quench on the learned potential PET-MAD-S 1.6 (with VASP's single points, to correct its pressure), 6 runs (99 to 102 atoms): 3,865 to 6,672 s each on 4 vCPUs (Intel Xeon).", "r²SCAN+rVV10 relaxation in VASP, 6 runs (99 to 102 atoms): 321 to 577 s each on 16 vCPUs (AMD EPYC, Intel Xeon).", "r²SCAN response to a field in VASP, 4 runs (99 to 102 atoms): 943 to 1,736 s each on 16 vCPUs (AMD EPYC, Intel Xeon).", "r²SCAN+rVV10 force constants in VASP, 4 runs (99 to 102 atoms): 568 to 755 s each on 16 vCPUs (AMD EPYC).", "r²SCAN+rVV10 elastic constants in VASP, 6 runs (99 to 102 atoms): 739 to 1,211 s each on 16 vCPUs (AMD EPYC, Intel Xeon).", "HSE06 levels in VASP, 4 runs (99 to 102 atoms): 211 to 293 s each on 16 vCPUs (AMD EPYC, Intel Xeon).", "r²SCAN optical spectrum in VASP, 4 runs (99 to 102 atoms): 604 to 1,479 s each on 16 vCPUs (AMD EPYC)."]}